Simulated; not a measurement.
{"formula": "Sr2CaAg6", "space_group": "P6/mmm", "property": "optical response and colour of a metal", "method": {"name": "r²SCAN", "program": "dft", "known_error": "In our tests on 21 metals, its reflectance near 633 nm missed the measured one by 4 percentage points in the median, but by 19 to 28 in copper, TiN and AuAl₂, and in an earlier test by 38 in VN."}, "notes": ["The spectrum is that of independent particles, without local fields or spin–orbit coupling. The free electrons' damping isn't calculated, but taken as 0.1 eV. The transitions between bands are smeared by 0.1 eV, and their lifetimes, which would smooth peaks and dips, are left out.", "A reflectance is a flat surface's at normal incidence, and the colour is that of its mirror reflection in daylight. They and ε are means over polarisations. The film is free-standing and has that mean ε, and the sunlight is AM1.5G. The sphere is far smaller than the wavelength, and a value for a range is a mean over photon energy.", "r²SCAN puts the filled d bands of Ag too high, so any transitions from them begin too low, in a true metal by some tenths of an eV.", "The lowest plasmon is taken as the first energy at which ε₁ rises through zero with an ε₂ under 2, or under 5 if that zero is sharp. The strongest peak of energy loss can lie far higher."], "structure": {"cell": {"a": 8.251, "c": 3.886}, "sites": [["Sr", "2c", "1/3", "2/3", 0], ["Ca", "1a", 0, 0, 0], ["Ag", "6k", 0.331, 0, 0.5]], "relaxed_in": "r²SCAN", "starting_structure": "a calculated one from the Alexandria database"}, "values": {"unscreened_plasma_energy_of_free_electrons_eV": 5.21, "least_unscreened_plasma_energy_over_polarisations_eV": 4.37, "polarisation_of_plasmon_and_onset": "across c", "lowest_plasmon_eV": 4.04, "interband_onset_eV": null, "width_of_clear_window_above_plasmon_eV": 0.0, "reflectance_percent": {"450 nm": 66, "550 nm": 66, "633 nm": 66, "650 nm": 65}, "permittivity_at_633_nm": {"ε1": -10, "ε2": 12}, "interband_ε2": {"0.5 eV": 45, "0.75 eV": 11, "1 eV": 6.9, "1.25 eV": 17, "1.5 eV": 19, "2 eV": 11, "3 eV": 4.3, "5 eV": 3.3}, "plasmonic_quality_−ε1/ε2_at_633_nm": 0.82, "colour_CIELAB": {"L*": 85, "a*": 0, "b*": 0, "C*": 0}, "sunlight_absorbed_by_an_opaque_piece_percent": 33, "daylight_through_a_10_nm_film_percent": 41, "width_of_hyperbolic_range_eV": 0.0, "absorption_of_a_small_sphere_in_water_um2_per_um3": {"400 to 700 nm": 30, "700 to 1350 nm": 8.5}, "mean_interband_ε2_from_800_to_2500_nm": 16}, "ground_state": {"method": "r²SCAN", "program": "dft", "energy_above_hull_meV_per_atom": 30, "magnetic_order": "none"}, "notes_on_the_results": {"notes": ["The free electrons' plasma energy is 5.21 eV (5.6 across c and 4.4 along c). The plasmon is given for light polarised across c, where the crystal conducts best. With the transitions between bands, the lowest plasmon lies at 4.04 eV, where that polarisation's ε₁ rises through zero and ε₂, with the free electrons' part, is 1.9. By axis, the lowest plasmons are: 4.04 eV across c and 7.84 eV (a zero at 1.52 eV is too damped) along c.", "Up to 8 eV, the mean ε₂ of the transitions between bands has local peaks of 21 at 1.4 eV and 3.9 at 4.8 eV. For light polarised across c, the ε₂ of the transitions between bands is already over 1 at 0.3 eV, the lowest energy that is looked at, so no onset is given. It is over 1 at the plasmon, so no clear window, in which it would stay under 1, opens there.", "At 633 nm, by axis, ε is −17 + 12i across c and 2.7 + 13i along c. Depending on the polarisation, it reflects 77% across c and 43% along c, a contrast of 34 points.", "Between 0.5 and 5 eV, a small sphere of it in water absorbs with its most prominent peak at 3.40 eV, where its cross-section for each volume is 144 μm² per μm³ and ε is −2.9 + 1.9i for the polarisation that absorbs most. The sphere's plasmon needs ε₁ near −3.5 and a small ε₂.", "From 4.82 eV to 6.57 eV, ε₁ is negative for one polarisation and positive for another, and that is the widest of several such stretches. But to count as hyperbolic it has to be larger in size than ε₂ in both, and no such range is 0.05 eV wide. Within that stretch it comes nearest at 6.12 eV, where ε is −0.59 + 2.6i across c and 0.75 + 3.3i along c."]}, "run_times": {"this_property": ["r²SCAN single point with independent-particle optics (9 atoms, 297 k-points, 152 bands, k·p interpolation between the k-points): 2.7 min on 4 vCPUs (AMD EPYC)."]}}